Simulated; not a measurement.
{"formula": "Sr2Pt6SbAs", "space_group": "Pmmn", "property": "Mössbauer parameters", "of": {"nucleus": "121Sb"}, "method": {"name": "r²SCAN", "program": "dft", "known_error": "In our tests its isomer shifts missed 16 measured ones by 0.5 mm/s on average, and its quadrupole couplings missed 83 measured ones of various elements, three of them Sb's, by 10% in the median."}, "notes": ["The parameters are for atoms at rest. Velocities are for the γ ray of 37.13 keV. The coupling is eQVzz, for the ground level's tabulated quadrupole moment Q of −543 mb (Stone, IAEA, INDC(NDS)-0833, 2021).", "The isomer shift is against InSb, from the density at the nucleus by a straight line that is fitted to the measured shifts of 16 sites. In our tests that line put InSb itself at +0.47 mm/s, and not at zero. How well it ranks similar crystals hasn't been tested.", "Spin–orbit coupling is left out, which can move the gradients at and beside Pt and Sb. In our tests it moved some heavy elements' by next to nothing, and Bi's in Bi₂Se₃ by over half."], "values": {"sites": {"Sb": {"isomer_shift_mm_per_s": 2.49, "quadrupole_coupling_mm_per_s": 3.74, "Vzz_1e21_V_per_m2": -8.53, "asymmetry": 0.56, "Vzz_axis": "along a"}}}, "structure": {"origin_choice": 2, "cell": {"a": 5.641, "b": 8.598, "c": 8.77}, "sites": [["Sr", "4e", 0.25, 0.4998, 0.2247], ["Pt", "4e", 0.25, 0.5038, 0.6053], ["Pt", "4f", 0.0011, 0.25, 0.5031], ["Pt", "4f", 0.506, 0.25, 0.0168], ["Sb", "2a", 0.25, 0.25, 0.7732], ["As", "2b", 0.25, 0.75, 0.7531]], "relaxed_in": "r²SCAN", "starting_structure": "a calculated one from the Alexandria database"}, "ground_state": {"method": "r²SCAN", "program": "dft", "energy_above_hull_meV_per_atom": 21, "magnetic_order": "none"}, "notes_on_the_results": {"notes": ["By Löwdin's projections, Sb's valence shell holds 1.47 s and 3.40 p electrons, of which the p orbital along the axis of Vzz holds 1.20 electrons, and the two across it 1.10 each on average. These counts move charge from anions to cations, so they compare only between sites with like neighbours, and to about 0.03 electron. In our tests an imbalance of under 0.2 electron followed the gradient poorly. In a few test crystals an s electron was worth about −19 mm/s of shift, and a p electron +1."]}, "run_times": {"this_property": ["r²SCAN single point with electric field gradients, 2 runs (20 atoms): 47 s (192 k-points) and 49 s (480 k-points) on 16 vCPUs (Intel Xeon).", "r²SCAN single point (20 atoms, 192 k-points): 15 s on 16 vCPUs (AMD EPYC).", "Together these used 30 vCPU-minutes."]}}